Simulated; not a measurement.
{"formula": "Y3Ni6Zn5", "space_group": "Immm", "property": "plasma frequency and Fermi velocity", "method": {"name": "r²SCAN", "program": "The DFT code and BoltzTraP2 26.3.1", "known_error": "In our tests on 28 metals, its plasma frequencies missed the measured ones by 13% in the median and were mostly too high, most of all in the magnets Fe and FeSn, at 1.7 and 2.6 times the measured."}, "notes": ["BoltzTraP2 interpolated the bands from 8458 irreducible k-points. The sums over the Fermi surface are at 300 K, without spin–orbit coupling. The plasma frequency is Drude's, unscreened. All electrons are taken to have one mean free path λ, which isn't calculated. Correlations that make electrons heavier are left out."], "values": {"plasma_frequency_eV": 3.54, "rms_fermi_velocity_1e5_m_per_s": 3.49, "resistivity_times_mean_free_path_1e-16_ohm_m2": 14.6, "lowest_plasma_frequency_eV": 3.1, "highest_plasma_frequency_eV": 4.27, "resistivity_times_mean_free_path_along_best_axis_1e-16_ohm_m2": 10.2, "resistivity_times_mean_free_path_along_worst_axis_1e-16_ohm_m2": 19.0}, "structure": {"cell": {"a": 4.121, "b": 8.745, "c": 12.042}, "sites": [["Y", "2a", 0, 0, 0], ["Y", "4i", 0, 0, 0.3187], ["Ni", "4h", 0, 0.2101, 0.5], ["Ni", "8l", 0, 0.2738, 0.1099], ["Zn", "2d", 0.5, 0, 0.5], ["Zn", "8l", 0, 0.3422, 0.318]], "relaxed_in": "r²SCAN", "starting_structure": "a calculated one from the Alexandria database"}, "ground_state": {"method": "r²SCAN", "program": "dft", "energy_above_hull_meV_per_atom": 29, "magnetic_order": "none"}, "notes_on_the_results": {"notes": ["The plasma frequency is 4.27 eV along a, 3.12 along b and 3.10 along c, with a root mean square of 3.54. On their own k-mesh, these sums have 0.61 states per eV and atom at the Fermi level.", "The resistivity times λ is 10.2 × 10⁻¹⁶ Ω m² along a, 18.2 along b and 19.0 along c, with a harmonic mean of 14.6."]}, "run_times": {"this_property": ["r²SCAN single point with band energies, 23 runs (14 atoms, 288 k-points): from 13 s (bands at 76 k-points) to 56 s (bands at 940 k-points) on 16 vCPUs (AMD EPYC), summing to 15 min.", "BoltzTraP2, band interpolation and Boltzmann transport, 4 runs (14 atoms): from 2 s (8 bands, 76 irreducible k-points) to 6 s (9 bands, 1,106 irreducible k-points) on 4 vCPUs (AMD EPYC), summing to 13 s.", "BoltzTraP2, band interpolation and Boltzmann transport, 2 runs (14 atoms, 9 bands): 31 s (3,194 irreducible k-points) and 3.9 min (8,458 irreducible k-points) on 32 vCPUs (Intel Xeon).", "Together these used 6.4 vCPU-hours."]}}